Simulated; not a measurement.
{"formula": "C24H26N2O2Si2", "space_group": "P-1", "property": "effective masses", "method": {"name": "r²SCAN+rVV10 without spin–orbit coupling or phonons, as the bare bands' conductivity masses, averaged over each edge's carriers at 300 K", "program": "The DFT code and BoltzTraP2 26.3.1"}, "notes": ["A carrier's mass is the harmonic mean over directions.", "The distance to the next band is the least at one k-point, among the states within 0.1 eV of the edge.", "Values are capped at 50 mₑ. A heavier mass is only rough, and the interpolation's noise can make it far too light.", "Coordinates of k are in the reciprocal axes of the conventional cell.", "The remaining notes are on the crystal's structure and ground state.", "In a crystal of molecules, the gap in r²SCAN+rVV10 was typically 35 to 45% narrower than by G₀W₀ in our tests."], "values": {"electron_mass_mₑ": 6.7, "electron_masses_by_direction_mₑ": {"at 4° from a": 2.9, "at 11° from the normal to the ab plane": 11, "at 6° from the normal to the ac plane": "over 50"}, "electron_density_of_states_mass_mₑ": 6.6, "effective_density_of_conduction_states_at_300_K_per_cm3": 4.2e+20, "conduction_bottom_at": "zone-boundary point k = (0.5, 0, 0)", "distance_to_the_next_conduction_band_eV": 0.89, "hole_mass_mₑ": 3.2, "hole_masses_by_direction_mₑ": {"at 15° from [101]": 1.7, "at 20° from [10−1]": 3.4, "at 4° from the normal to the ac plane": 16}, "hole_density_of_states_mass_mₑ": 3.1, "effective_density_of_valence_states_at_300_K_per_cm3": 1.4e+20, "valence_top_at": "zone-boundary point k = (0, 0, 0.5)", "distance_to_the_next_valence_band_eV": 0.59}, "structure": {"cell": {"a": 6.102, "b": 9.173, "c": 11.149, "alpha": 73.53, "beta": 72.64, "gamma": 84.26}, "sites": [["N", "2i", 0.1993, -0.0073, 0.3633], ["H", "2i", 0.0733, 0.2241, 0.5248], ["H", "2i", 0.09, 0.5517, 0.8633], ["H", "2i", 0.1688, 0.5043, 0.7128], ["H", "2i", 0.1839, 0.0236, 0.8418], ["H", "2i", 0.2065, 0.7884, 0.6114], ["H", "2i", 0.2404, 0.1755, 0.6989], ["H", "2i", 0.2692, 0.6969, 0.1734], ["H", "2i", 0.291, 0.8548, 0.0358], ["H", "2i", 0.3276, 0.6684, 0.0162], ["H", "2i", 0.3199, 0.6814, 0.3959], ["H", "2i", 0.3966, 0.4056, 0.4194], ["H", "2i", 0.3694, 0.4793, 0.8043], ["H", "2i", 0.4315, 0.1349, 0.7974], ["Si", "2i", 0.0846, 0.2727, 0.8925], ["C", "2i", 0.0427, 0.3452, 0.5128], ["C", "2i", 0.1464, 0.2112, 0.0522], ["C", "2i", 0.18, 0.6017, 0.4415], ["C", "2i", 0.1884, 0.4707, 0.8115], ["C", "2i", 0.2304, 0.7382, 0.0797], ["C", "2i", 0.2228, 0.4469, 0.4543], ["C", "2i", 0.2042, 0.1643, 0.1521], ["C", "2i", 0.251, 0.1385, 0.7992], ["C", "2i", 0.2787, 0.108, 0.264], ["C", "2i", 0.3311, 0.8776, 0.5635], ["C", "2i", 0.3364, 0.9817, 0.444], ["C", "2i", 0.4996, 0.9019, 0.6144], ["O", "2i", 0.4618, 0.1792, 0.2704]], "relaxed_in": "r²SCAN+rVV10", "starting_structure": "a measured one from the Crystallography Open Database"}, "ground_state": {"method": "r²SCAN+rVV10", "program": "dft", "energy_above_hull_meV_per_atom": 318, "magnetic_order": "none"}, "notes_on_the_results": {"notes": ["Electrons, whose edge lies at the zone-boundary point k = (0.5, 0, 0): 2.89 mₑ at 4° from a, 11.1 at 11° from the normal to the ab plane and 110 at 6° from the normal to the ac plane, with a harmonic mean of 6.74. Their density-of-states mass, with all bands and valleys, is 6.55 mₑ. At the edge's own wavevector, the next band lies 1.05 eV higher. Among the states within 0.1 eV of the edge, that vertical distance falls to about 0.89 eV.", "The remaining notes are on the crystal's structure and ground state.", "Its volume ends 6% smaller than in the measured structure from which it began. The calculation leaves out thermal and zero-point expansion."], "on_the_method": {"known_error": "We have no test on crystals of molecules or on bands as narrow as its electrons' and holes', whose masses depend strongly on the functional, and whose real carriers often hop as small polarons."}}, "run_times": {"this_property": ["r²SCAN+rVV10 single point with band energies, 4 runs (56 atoms, 16 k-points): from 32 s (bands at 298 k-points) to 41 s (bands at 320 k-points) on 16 vCPUs, summing to 2.4 min.", "BoltzTraP2, band interpolation and Boltzmann transport (56 atoms, 2 bands, 316 irreducible k-points): 2 s on 4 vCPUs (Intel Xeon).", "Together these used 39 vCPU-minutes."]}}